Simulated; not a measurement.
{"material": "amorphous Al₅₈Hf₂₅Si₁₇ oxynitride with 19% N", "family": "amorphous high-κ oxides", "design": {"base": "Al", "second": "Hf", "second_percent": 25, "third": "Si", "third_percent": 17, "fourth": null, "fourth_percent": 0, "nitrogen": 19}, "nominal_atomic_percent": {"Al": 22.64, "Hf": 9.76, "N": 11.58, "O": 49.38, "Si": 6.64}, "method": "One cell of this glass, which learned potentials quenched from the melt and DFT then relaxed. One cell's values scatter about the glass's. Springs kept the hot anions from pairing. So fast a quench leaves more disorder than a real glass has, and the composition may really crystallise or unmix. VASP then calculated the cells in r²SCAN+rVV10 at one k-point, without spin. A cell counts as relaxed if no force is over 0.15 eV/Å. A learned potential proposes how the ions follow a strain or a field, and directions in which it slides are pinned. That can leave one cell's modulus a fifth too high. The moduli are Voigt's averages, an upper bound. Neighbours are counted within 1.32 times the cation's usual distance to its three nearest anions, and their means are over the cations. The mean bond length averages each kind of bond's median. The formation energy is from the elements' crystals and molecules, whose runs had their own cutoff and k-meshes, with no correction. The electrons' responses are plain r²SCAN's. The spectrum is of independent electrons on a finer mesh, with the empty bands raised by HSE06's shift. Tauc's line is fitted where α is 30,000 to 200,000 per cm, and no gap is given where it ends well below the cells' lowest transitions. The index is at 633 nm, from ε∞ in a finite field, with that spectrum's dispersion.", "check_against_measurements": {"summary": "Against measurements on dense films and bulk glasses of oxides and oxynitrides, this method's mean error, and its root-mean-square error in a change, were: density 1% low and 5% (45 cases); Young's modulus 18% low and 21% (29 cases); index 1% high and 3% (34 cases); dielectric constant κ 3% low and 37% (76 cases); Tauc gap 13% low and 23% (31 cases, and 1 with no value). Over amorphous materials of all sorts, they were 1% high and 2% for 50 bond lengths, and 1% high and 13% for 53 coordination numbers. No formation energy or thermal conductivity was compared.", "properties": {"density": {"bar": "met", "least_change_taken_as_resolved": "12%"}, "Young's modulus": {"bar": "missed, with an error in a change of 21% (23% among films), against a bar of 11% and 64% for predicting no change", "least_change_taken_as_resolved": "26%"}, "refractive index": {"bar": "missed, with an error in a change of 4.1% among films, against a bar of 3.5% and 19% for predicting no change", "least_change_taken_as_resolved": "7%"}, "dielectric constant κ": {"bar": "missed, with an error in a change of 37% (45% among films), against a bar of 15% and 90% for predicting no change", "least_change_taken_as_resolved": "57%"}, "Tauc gap": {"bar": "missed, with an error in a change of 23%, against a bar of 9% and 39% for predicting no change", "least_change_taken_as_resolved": "26%"}, "mean bond length": {"bar": "missed, with an error in a change of 2.7% among films, against a bar of 2% and 22% for predicting no change", "least_change_taken_as_resolved": "4%"}, "mean coordination number": {"bar": "missed, with an error in a change of 13% (15% among films), against a bar of 10% and 69% for predicting no change", "least_change_taken_as_resolved": "17%"}}}, "atoms_in_the_cell": {"Al": 24, "Hf": 10, "N": 12, "O": 52, "Si": 7}, "density_g_per_cm3": 5.015, "youngs_modulus_gpa": 164.878, "mean_coordination": 4.78, "mean_bond_length_angstrom": 1.892, "formation_energy_ev_per_atom": -2.889, "static_dielectric_constant": 10.966, "refractive_index": 1.877, "tauc_gap_ev": 4.654, "bulk_modulus_gpa": 136.304, "shear_modulus_gpa": 63.493, "electronic_dielectric_constant": 3.432, "hse06_gap_between_levels_at_gamma_ev": 4.616, "failures": [], "structure_from_the_learned_potential": {"cubic_cell_side_angstrom": 10.648, "positions_angstrom": {"Al": [[7.229, 1.013, 0.376], [5.349, 7.324, 1.236], [1.902, 8.46, 8.885], [2.22, 1.381, 8.442], [1.572, 7.907, 1.135], [3.865, 3.902, 8.608], [2.852, 6.166, 3.201], [4.906, 6.838, 8.415], [10.565, 3.112, 3.379], [5.636, 1.602, 8.454], [5.656, 3.858, 3.608], [9.924, 7.262, 8.919], [3.477, 5.959, 10.462], [1.657, 7.845, 5.574], [10.258, 6.292, 2.987], [10.385, 1.639, 6.269], [8.269, 10.471, 6.939], [5.908, 9.749, 2.369], [7.61, 7.568, 6.652], [9.825, 8.683, 4.638], [1.321, 1.865, 0.773], [7.699, 3.244, 2.326], [2.943, 2.975, 2.85], [5.868, 4.835, 6.444]], "Hf": [[7.875, 0.787, 3.849], [9.928, 5.481, 6.078], [7.129, 8.918, 9.816], [7.105, 6.612, 3.769], [2.627, 3.463, 5.798], [4.795, 8.799, 4.684], [2.066, 0.55, 4.998], [4.685, 2.605, 0.353], [10.635, 3.623, 8.758], [10.24, 0.034, 9.586]], "N": [[0.203, 8.848, 9.248], [8.594, 3.272, 9.124], [6.978, 2.766, 0.748], [9.794, 3.31, 6.862], [0.339, 5.662, 8.633], [3.231, 2.041, 4.401], [1.675, 1.56, 6.703], [8.495, 7.53, 10.101], [3.464, 5.767, 8.485], [0.872, 1.818, 9.634], [5.729, 3.426, 9.146], [3.077, 1.424, 1.246]], "O": [[3.399, 9.697, 5.95], [5.764, 0.809, 10.086], [6.365, 10.127, 4.161], [7.362, 1.384, 7.68], [1.198, 3.037, 2.125], [3.761, 2.049, 8.956], [10.216, 4.745, 3.986], [2.038, 3.814, 8.004], [4.57, 8.511, 8.067], [1.534, 5.309, 6.178], [8.305, 10.544, 10.166], [5.496, 5.185, 4.736], [0.092, 8.719, 1.594], [7.165, 3.721, 6.591], [3.09, 7.467, 4.475], [4.344, 3.857, 6.752], [7.108, 4.749, 2.913], [4.576, 3.489, 2.258], [1.896, 7.513, 7.335], [6.24, 6.291, 7.442], [4.21, 10.159, 2.94], [9.603, 10.17, 3.421], [4.997, 0.413, 7.341], [0.136, 7.08, 4.963], [9.142, 6.93, 7.377], [8.102, 6.046, 5.429], [9.101, 2.352, 2.778], [2.706, 4.535, 3.859], [9.504, 5.766, 1.435], [5.514, 7.952, 2.991], [2.695, 9.264, 1.014], [7.196, 0.216, 1.916], [5.123, 6.804, 10.181], [8.739, 1.028, 5.595], [8.586, 9.035, 5.819], [6.238, 7.777, 5.424], [9.841, 0.45, 7.667], [1.589, 10.552, 2.925], [6.679, 2.405, 3.658], [1.32, 6.647, 2.418], [3.823, 6.398, 1.667], [8.937, 7.507, 3.44], [2.654, 10.145, 8.492], [0.822, 9.395, 5.204], [7.329, 9.121, 7.854], [3.459, 4.159, 10.523], [7.063, 6.89, 1.617], [0.004, 0.622, 1.077], [0.414, 1.945, 4.598], [7.428, 5.204, 10.476], [5.76, 9.022, 0.733], [2.19, 7.246, 10.258]], "Si": [[3.975, 9.883, 7.514], [1.879, 5.694, 7.792], [2.984, 10.534, 1.932], [8.164, 2.879, 7.497], [8.236, 6.339, 0.62], [0.084, 10.155, 2.263], [7.192, 3.725, 9.965]]}}, "structure_relaxed_by_dft": {"cubic_cell_side_angstrom": 10.631, "positions_angstrom": {"Al": [[7.201, 0.979, 0.38], [5.337, 7.324, 1.246], [1.899, 8.448, 8.878], [2.222, 1.357, 8.434], [1.53, 7.897, 1.11], [3.869, 3.895, 8.585], [2.847, 6.15, 3.182], [4.926, 6.824, 8.391], [10.544, 3.096, 3.385], [5.632, 1.605, 8.437], [5.628, 3.851, 3.606], [9.906, 7.248, 8.908], [3.487, 5.96, 10.439], [1.655, 7.82, 5.557], [10.247, 6.285, 2.989], [10.39, 1.622, 6.262], [8.262, 10.455, 6.928], [5.884, 9.744, 2.384], [7.614, 7.563, 6.627], [9.805, 8.671, 4.613], [1.301, 1.867, 0.776], [7.678, 3.234, 2.327], [2.938, 2.962, 2.839], [5.874, 4.822, 6.425]], "Hf": [[7.846, 0.79, 3.861], [9.912, 5.471, 6.058], [7.056, 8.875, 9.787], [7.085, 6.601, 3.755], [2.619, 3.46, 5.797], [4.784, 8.779, 4.688], [2.08, 0.538, 4.99], [4.677, 2.598, 0.345], [10.631, 3.617, 8.75], [10.197, 0.031, 9.585]], "N": [[0.205, 8.83, 9.277], [8.591, 3.275, 9.099], [6.974, 2.74, 0.74], [9.802, 3.311, 6.845], [0.347, 5.659, 8.623], [3.25, 2.041, 4.398], [1.679, 1.556, 6.697], [8.461, 7.52, 10.069], [3.475, 5.768, 8.46], [0.873, 1.81, 9.617], [5.728, 3.417, 9.123], [3.063, 1.433, 1.248]], "O": [[3.39, 9.668, 5.956], [5.735, 0.798, 10.066], [6.334, 10.113, 4.176], [7.363, 1.378, 7.685], [1.184, 3.039, 2.12], [3.75, 2.052, 8.937], [10.198, 4.731, 3.984], [2.037, 3.823, 7.975], [4.623, 8.508, 8.062], [1.547, 5.324, 6.156], [8.267, 10.488, 10.154], [5.485, 5.191, 4.726], [0.071, 8.7, 1.635], [7.167, 3.702, 6.552], [3.078, 7.443, 4.462], [4.348, 3.85, 6.739], [7.084, 4.742, 2.899], [4.569, 3.472, 2.241], [1.901, 7.512, 7.325], [6.259, 6.265, 7.433], [4.178, 10.139, 2.944], [9.57, 10.172, 3.429], [4.991, 0.431, 7.309], [0.132, 7.062, 4.938], [9.146, 6.933, 7.354], [8.094, 6.04, 5.414], [9.08, 2.341, 2.783], [2.703, 4.521, 3.845], [9.491, 5.766, 1.434], [5.49, 7.936, 2.997], [2.653, 9.262, 1.002], [7.176, 0.219, 1.937], [5.142, 6.823, 10.157], [8.725, 1.051, 5.603], [8.576, 9.031, 5.8], [6.23, 7.764, 5.426], [9.842, 0.432, 7.656], [1.57, 10.562, 2.92], [6.654, 2.405, 3.658], [1.319, 6.629, 2.394], [3.836, 6.376, 1.657], [8.916, 7.501, 3.431], [2.674, 10.114, 8.494], [0.827, 9.373, 5.175], [7.332, 9.108, 7.837], [3.464, 4.164, 10.493], [7.047, 6.892, 1.62], [10.611, 0.624, 1.071], [0.422, 1.923, 4.589], [7.411, 5.188, 10.477], [5.729, 9.027, 0.75], [2.198, 7.232, 10.238]], "Si": [[3.99, 9.867, 7.507], [1.885, 5.693, 7.78], [2.965, 10.523, 1.926], [8.169, 2.872, 7.468], [8.218, 6.338, 0.619], [0.064, 10.153, 2.271], [7.189, 3.71, 9.949]]}}, "run_times": ["melt and quench on the learned potential PET-MAD-S 1.6 (with VASP's single points, to correct its pressure), 6 runs (97 to 105 atoms): 5,877 to 6,960 s each on 4 vCPUs (AMD EPYC).", "r²SCAN+rVV10 relaxation in VASP, 6 runs (97 to 105 atoms): 225 to 356 s each on 16 vCPUs (AMD EPYC, Intel Xeon).", "r²SCAN response to a field in VASP, 4 runs (100 to 105 atoms): 998 to 1,543 s each on 16 vCPUs (AMD EPYC).", "r²SCAN+rVV10 force constants in VASP, 4 runs (100 to 105 atoms): 427 to 816 s each on 16 vCPUs (AMD EPYC, Intel Xeon).", "r²SCAN+rVV10 elastic constants in VASP, 6 runs (97 to 105 atoms): 566 to 917 s each on 16 vCPUs (AMD EPYC, Intel Xeon).", "HSE06 levels in VASP, 4 runs (100 to 105 atoms): 124 to 165 s each on 16 vCPUs (AMD EPYC, Intel Xeon).", "r²SCAN optical spectrum in VASP, 4 runs (100 to 105 atoms): 384 to 647 s each on 16 vCPUs (AMD EPYC, Intel Xeon)."]}